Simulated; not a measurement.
{"formula": "CrSnIrO6", "space_group": "P4_2nm", "property": "magnetic ordering temperature, exchange couplings and magnons", "method": {"name": "r²SCAN linear response, with a classical Monte Carlo", "program": "The DFT code and UppASD 6.0.2", "known_error": "On insulators it came within a fifth of the measured ordering temperature for 10 of 16 in our first test, but within a quarter for only 3 of 11 in a second, where it gave 0.5 to 5 times the measured one."}, "notes": ["The spins are turned slightly, with all the electrons free to relax, and the energy is mapped on E = −Σ J e·e over pairs of unit vectors, so a positive J favours parallel spins.", "The response is on a k-mesh of 486 points, with 192 empty bands and a smearing of 0.1 eV.", "Moments on 4d and 5d elements, here Ir, often shrink when they're turned far, which this model leaves out. Of the insulators on which we first tested this response against measurement, only one had such spins.", "The response leaves out the U with which the crystal was relaxed.", "The Curie–Weiss temperature is much rougher than an ordering temperature, and can have the wrong sign where couplings compete.", "A coupling's neighbours are the number of such pairs that an atom of its first site has, on average.", "With the same couplings, quantum spins S would have mean-field and Curie–Weiss temperatures (S + 1)/S times as large as these classical ones.", "For Cr, Mn, Fe and Ni, r²SCAN's couplings are about 1.1 to 1.7 times too strong (judging by Alaei et al., arXiv:2504.15764). Classical spins order too low, which partly hides that in the temperature.", "An element's sites are numbered as they come in the structure.", "The values leave out spin–orbit coupling.", "The remaining notes are on the crystal's structure and ground state.", "The magnetic orders were compared without spin–orbit coupling, which is strong on Ir, and can change which is lowest.", "r²SCAN+U can choose the wrong magnetic order, or give one to a crystal that really has none."], "caution": "The crystal's structure or ground state is in some doubt; see the notes after the results.", "structure": {"cell": {"a": 4.579, "c": 9.359}, "sites": [["Cr", "2a", 0, 0, 0], ["Sn", "2a", 0, 0, 0.3311], ["Ir", "2a", 0, 0, 0.6648], ["O", "4c", 0.1847, 0.1847, 0.8332], ["O", "4c", 0.1966, 0.1966, 0.5036], ["O", "4c", 0.1998, 0.1998, 0.1601]], "relaxed_in": "r²SCAN+U (U = 1 eV on Cr)", "starting_structure": "a calculated one from the Alexandria database"}, "values": {"curie_temperature_K": 339, "mean_field_temperature_K": 415, "curie_weiss_temperature_K": 415, "model_keeps_the_order": true, "magnon_bandwidth_meV": 123, "mean_spins_within_spheres_μB": {"Cr": 2.23}, "chief_couplings": [{"pair": "Cr–Cr", "distance_Å": 4.58, "neighbours": 4, "J_meV": 8.7}, {"pair": "Cr–Cr", "distance_Å": 5.69, "neighbours": 4, "J_meV": 8.5}, {"pair": "Cr–Cr", "distance_Å": 5.69, "neighbours": 4, "J_meV": 4.7}, {"pair": "Cr–Cr", "distance_Å": 6.48, "neighbours": 4, "J_meV": 5.2}]}, "ground_state": {"method": "r²SCAN+U", "program": "dft", "energy_above_hull_meV_per_atom": 43, "magnetic_order": "ferrimagnetic"}, "notes_on_the_results": {"notes": ["In this calculation it has a gap of only 0.05 eV. That is judged on a k-mesh, between whose points so narrow a gap may close. The moments on Ir (0.69 μB), O2 (0.12 μB) and O3 (0.11 μB) count as induced, and not as spins.", "All of one atom's couplings add up to: Cr +107 meV. The model fades them out between 7 and 14 Å, and each sum is of the faded ones, though the chief couplings are given whole.", "In the model this order is stable against every small turn, so no spiral, canting or other order lies lower.", "The magnons are from linear spin-wave theory without anisotropy, and the stiffness D of ħω = Dq² is 1060 meV Å². That is an exchange stiffness A of 4.3 pJ/m. The stiffness is for the crystal's own net moment, which is 0.45 times the sum of the model's spins. With the two so far apart, neither stiffness is given as a value.", "The remaining notes are on the crystal's structure and ground state.", "The crystal has moments on Ir, which has no U, and in our tests on such compounds so narrow a gap in r²SCAN+U was typically a seventh of HSE06's."]}, "run_times": {"this_property": ["r²SCAN single point (18 atoms, 72 k-points, spin-polarised, light settings): 32 s on 4 vCPUs (AMD EPYC).", "r²SCAN single point with exchange couplings (18 atoms, 486 k-points, spin-polarised): 23 min on 16 vCPUs (AMD EPYC).", "UppASD, classical Heisenberg Monte Carlo temperature scan with the model's ground state and spin waves (2 spins and 118 couplings per cell, supercells of some thousands of spins): 18 s on 16 vCPUs (AMD EPYC).", "Together these used 6.1 vCPU-hours."]}}